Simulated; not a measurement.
{"formula": "La9Ru4In5", "space_group": "I4/mmm", "property": "dilute substitutional solute", "of": {"solute": "Sn"}, "method": {"name": "r²SCAN supercell, relaxed in a fixed cell and corrected for its strain", "program": "dft", "known_error": "In pure non-magnetic metals, plain r²SCAN missed 22 measured heats of solution by 0.13 eV on average and up to 0.5, 32 changes of volume by 0.6 Å³ and up to 3.8, with transition metals' the worst, and 18 bindings with a vacancy by 0.07 eV and up to 0.2, and all three heats at saturation were 0.3 to 0.7 eV too high; no compound was checked."}, "notes": ["One atom of Sn took the place of one of In or Ru or La in a supercell of 54 atoms that repeats every 10.9 Å, and the atoms were relaxed in the fixed cell. Each of five unlike sites was calculated.", "An element's sites are numbered in the order in which the structure lists them."], "structure": {"cell": {"a": 10.884, "c": 8.368}, "sites": [["La", "2a", 0, 0, 0], ["La", "16n", 0, 0.2788, 0.3011], ["Ru", "8i", 0.3484, 0, 0], ["In", "2b", 0, 0, 0.5], ["In", "8h", 0.2196, 0.2196, 0]], "relaxed_in": "r²SCAN", "starting_structure": "a calculated one from the Open Quantum Materials Database"}, "values": {"replaces": "In", "site": ["In", "2b", 0, 0, 0.5], "heat_of_solution_from_its_element_eV": -1.43, "chemical_potential_of_the_replaced_atom_for_that_heat_from_its_element_eV": -0.9, "heat_of_solution_at_saturation_eV": 0.09, "change_of_volume_Å3_per_solute_atom": -1.2}, "ground_state": {"method": "r²SCAN", "program": "dft", "energy_above_hull_meV_per_atom": 0, "magnetic_order": "none"}, "notes_on_the_results": {"notes": ["Its heat of solution on In1 is −1.43 eV, counted from grey Sn (space group Fd-3m), so dissolving it gives off heat. That is for the growth of the host that favours the solute most, with a chemical potential, counted from the element at 0 K, of −0.90 eV for In, in equilibrium with solid La₃RuIn from OQMD and solid La₅Ru₃In₂ (structure by analogy). The heat would be −1.40 eV on In2, −0.65 eV on Ru, −0.04 eV on La1 and 0.32 eV on La2, in the growth that favours each. So those differences needn't be site preferences. The Sn prefers the site of In1 to that of Ru by 0.87 eV where the host is grown poorest in In, the site of In1 to that of Ru by 0.74 eV where it is poorest in Ru, and the site of In1 to that of Ru by 1.01 eV where it is poorest in La. At saturation the heat on In1 is 0.09 eV, with chemical potentials, counted from the elements at 0 K, of −1.50 eV for Sn and −0.87 eV for In, in equilibrium with solid La₃Ru₂In₃ (structure by analogy) and solid La₃RuSn (structure by analogy). That heat depends on how stable solid La₃Ru₂In₃ and solid La₃RuSn really are, for which only a predicted structure was used. The higher the heat at saturation, the less dissolves. r²SCAN puts grey tin about 0.1 eV too low beside the metal, which raises a heat that is counted from it.", "With the Sn on In1, relaxing moves the nearest atoms: 8 La by 0.02 Å inwards on average. The Sn ends 0.12 Å off the site, and as nearest neighbours has 9 La at 3.41 to 3.76 Å. By the cell's stress and the host's bulk modulus, each atom of Sn would shrink the crystal by 1.2 Å³, or 4% of a mean atom's volume. This state has no moments, and no run started with one on the solute.", "On In2 the Sn would change the volume by −1.9 Å³, and has 2 Ru at 2.77 Å. On Ru it would change the volume by +14.9 Å³, ends 0.70 Å off the site, and has 1 Ru at 2.76 Å, 2 In at 3.16 Å and 6 La at 3.17 to 3.27 Å. On La1 it would change the volume by −4.3 Å³, and has 4 In at 3.41 Å, 8 La at 3.77 Å and 4 Ru at 3.78 Å. On La2 it would change the volume by −5.4 Å³, and has 3 Ru at 2.79 to 3.19 Å and 1 La at 3.27 Å.", "No site between the atoms was calculated. Each cell was relaxed again after the Sn had been pushed 0.3 Å off its place, so that no symmetry could hold it. That lowered the cell's energy by 0.03 eV for the lone Sn on In1, and the results above are for that form. A lower form may still have been missed. Zero-point motion and the entropy of vibrations are left out."]}, "run_times": {"this_property": ["Choice of a supercell: 3 s on 16 vCPUs (AMD EPYC).", "r²SCAN single point, 15 runs: from 55 s (54 atoms, 16 k-points, spin-polarised) to 7.2 min (54 atoms, 147 k-points) on 16 vCPUs (Intel Xeon), summing to 47 min.", "r²SCAN single point, 2 runs (54 atoms, 147 k-points): 5.4 to 6.3 min each on 32 vCPUs (Intel Xeon).", "r²SCAN relaxation in a fixed cell, 16 runs (54 atoms, 16 k-points): from 29 s to 4.4 min (both of those: 7 steps) on 16 vCPUs, summing to 32 min.", "Together these used 27 vCPU-hours.", "Its runs, timed or not, include those on the perfect crystal, but not any shared ones behind its elements' energies and its competing phases."]}}